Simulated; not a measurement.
{"formula": "BaSrMo2O6", "space_group": "I4/mmm", "property": "a calculation that gave no result", "of": {"calculation": "magnetocrystalline anisotropy", "settings": {"functional": "r2SCAN", "self-consistent": false}}, "method": {"name": "magnetocrystalline anisotropy, for the crystal as relaxed in r²SCAN+U (U = 2.7 eV on Mo)", "program": "dft"}, "notes": ["The remaining notes are on the crystal's structure and ground state.", "r²SCAN+U can choose the wrong magnetic order, or give one to a crystal that really has none.", "With a U, an order of the d orbitals can distort a crystal far more than it really does."], "caution": "The crystal's structure or ground state is in some doubt; see the notes after the results.", "structure": {"cell": {"a": 5.798, "c": 7.875}, "sites": [["Ba", "2a", 0, 0, 0], ["Sr", "2b", 0, 0, 0.5], ["Mo", "4d", 0, 0.5, 0.25], ["O", "4c", 0, 0.5, 0], ["O", "8f", 0.25, 0.25, 0.25]], "relaxed_in": "r²SCAN+U (U = 2.7 eV on Mo)", "starting_structure": "a calculated one from the Materials Project"}, "ground_state": {"method": "r²SCAN+U", "program": "dft", "energy_above_hull_meV_per_atom": 31, "magnetic_order": "antiferromagnetic", "kind_of_order_is_decided_in_this_method": false}, "notes_on_the_results": {"notes": ["The anisotropy is not settled, since the spins' response to spin–orbit coupling could not be solved.", "The remaining notes are on the crystal's structure and ground state.", "The crystal's relaxation began in space group Fm-3m with 10 atoms in the primitive cell, and didn't keep that symmetry.", "The magnetic order is undecided, since a last start reached a state below the one that is given, and no other orders were tried there.", "Relaxed from bonds that are long and short in turn from ion to ion, which the starting structure's symmetry forbids, the crystal reaches a state with opposed spins that lies 99 meV per Mo below the state that is given, with a gap of about 0.9 eV. That shifts atoms by up to 0.04 Å, and the gain includes any tilts or other moves that come with it. So it would distort, and the values are the undistorted crystal's.", "The crystal comes out as a metal with its U, which suits insulators: a U favours moments, and an order of charges or orbitals that would open a gap can be missed."]}, "run_times": {"this_calculation": ["r²SCAN single point with force-theorem magnetic anisotropy, stopped by an error (20 atoms, 245 k-points, spin-polarised): 56 s on 16 vCPUs (AMD EPYC)."]}}